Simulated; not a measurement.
{"formula": "CsLiZnCl4", "space_group": "P2_1/m", "property": "effective masses", "method": {"name": "r²SCAN+rVV10 without spin–orbit coupling or phonons, as the bare bands' conductivity masses, averaged over each edge's carriers at 300 K", "program": "The DFT code and BoltzTraP2 26.3.1", "known_error": "In our tests against HSE06 with spin–orbit coupling, r²SCAN's mean masses were 8% off for the electrons of 12 semiconductors and 13% off for the holes of nine, which were mostly too light."}, "notes": ["A carrier's mass is the harmonic mean over directions.", "The distance to the next band is the least at one k-point, among the states within 0.1 eV of the edge.", "Values are capped at 50 mₑ. A heavier mass is only rough, and the interpolation's noise can make it far too light.", "Coordinates of k are in the reciprocal axes of the conventional cell.", "The remaining notes are on the crystal's structure and ground state.", "The gap of a halide in r²SCAN+rVV10 is typically 25 to 35% too narrow, by our tests."], "structure": {"cell": {"a": 5.893, "b": 7.028, "c": 9.221, "beta": 105.73}, "sites": [["Cs", "2e", 0.2418, 0.25, 0.3947], ["Li", "2e", 0.6241, 0.25, 1.0053], ["Zn", "2e", 0.1247, 0.25, 0.8033], ["Cl", "2e", 0.0254, 0.25, 0.0194], ["Cl", "2e", 0.8254, 0.25, 0.5944], ["Cl", "4f", 0.3807, 0.0041, 0.8014]], "relaxed_in": "r²SCAN+rVV10", "starting_structure": "a calculated one from the Alexandria database"}, "values": {"electron_mass_mₑ": 0.48, "electron_masses_by_direction_mₑ": {"at 5° from the normal to the ab plane": 0.44, "along b": 0.47, "at 5° from a": 0.53}, "electron_density_of_states_mass_mₑ": 0.47, "effective_density_of_conduction_states_at_300_K_per_cm3": 8.1e+18, "conduction_bottom_at": "Γ", "distance_to_the_next_conduction_band_eV": 0.99, "hole_mass_mₑ": 1.8, "hole_masses_by_direction_mₑ": {"along b": 0.64, "along a": 10, "normal to the ab plane": "over 50"}, "hole_density_of_states_mass_mₑ": 4.7, "effective_density_of_valence_states_at_300_K_per_cm3": 2.6e+20, "valence_top_at": "zone-boundary point k = (0, 0, 0.5)", "distance_to_the_next_valence_band_eV": 0.45}, "ground_state": {"method": "r²SCAN+rVV10", "program": "dft", "energy_above_hull_meV_per_atom": 29, "magnetic_order": "none"}, "notes_on_the_results": {"notes": ["The valence band comes within 0.02 eV of its top at Γ too.", "Holes, whose edge lies at the zone-boundary point k = (0, 0, 0.5): 0.64 mₑ along b, 10.1 along a and 4100 normal to the ab plane, with a harmonic mean of 1.81. Their band comes within 0.02 eV of that edge at Γ, where the gap counts as direct. Their density-of-states mass, with all bands and valleys, is 4.71 mₑ. At the edge's own wavevector, the next band lies 0.49 eV lower. Among the states within 0.1 eV of the edge, that vertical distance falls to about 0.45 eV."]}, "run_times": {"this_property": ["r²SCAN+rVV10 single point with band energies, 5 runs (14 atoms, 24 k-points): from 10 s (bands at 52 k-points) to 25 s (bands at 320 k-points) on 16 vCPUs (Intel Xeon), summing to 96 s.", "BoltzTraP2, band interpolation and Boltzmann transport (14 atoms, 3 bands, 480 irreducible k-points): 4 s on 4 vCPUs (AMD EPYC).", "Together these used 26 vCPU-minutes."]}}